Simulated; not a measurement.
{"formula": "C7H9Cl2GaN", "space_group": "C2/m", "property": "spin–orbit splittings at the band edges", "method": {"name": "r²SCAN with spin–orbit coupling", "program": "dft", "known_error": "In our tests on 11 semiconductors with no atom heavier than tellurium, r²SCAN's split-off energies were typically 5% under the measured ones (in Carrier and Wei, arXiv:cond-mat/0403409), while its gaps are usually too narrow, and its spin splittings have had only one test against measurement (Sakano et al., arXiv:1205.3005)."}, "notes": ["The bands, and so the gap, were made self-consistent with spin–orbit coupling, with no atom moved.", "The crystal has an inversion, which with time reversal keeps every level twofold, so no band's spins are split.", "Coordinates of k are in the reciprocal axes of the conventional cell.", "The remaining notes are on the crystal's structure and ground state.", "In a crystal of molecules, the gap in r²SCAN+rVV10 was typically 35 to 45% narrower than by G₀W₀ in our tests."], "structure": {"cell": {"a": 17.2, "b": 7.188, "c": 8.505, "beta": 116.68}, "sites": [["N", "4i", 0.1328, 0, 0.412], ["H", "4i", 0.098, 0, 0.1452], ["H", "4i", 0.1764, 0, 0.6816], ["H", "4i", 0.1969, 0, 0.023], ["H", "4i", 0.3245, 0, 0.8941], ["H", "4i", 0.3715, 0, 0.4982], ["H", "8j", 0.105, 0.3788, 0.1705], ["H", "8j", 0.2042, 0.3785, 0.8512], ["Ga", "4i", 0.0075, 0, 0.3669], ["C", "4i", 0.1523, 0, 0.276], ["C", "4i", 0.1965, 0, 0.5774], ["C", "4i", 0.2378, 0, 0.3007], ["C", "4i", 0.2569, 0, 0.1457], ["C", "4i", 0.284, 0, 0.6158], ["C", "4i", 0.3037, 0, 0.4735], ["C", "4i", 0.3527, 0, 0.8021], ["Cl", "8j", 0.043, 0.2447, 0.8056]], "relaxed_in": "r²SCAN+rVV10", "starting_structure": "a measured one from the Crystallography Open Database"}, "values": {"r²SCAN_gap_without_the_coupling_eV": 3.37, "r²SCAN_gap_with_the_coupling_eV": 3.37, "valence_top_at": "zone-boundary point k = (0.5, 0.5, −0.5)", "conduction_bottom_at": "near k = (0, 0.5, 0.5)", "valence_spin_splitting_meV": 0, "valence_spin_splitting_coefficient_α_eV_Å": 0, "conduction_spin_splitting_meV": 0, "conduction_spin_splitting_coefficient_α_eV_Å": 0}, "ground_state": {"method": "r²SCAN+rVV10", "program": "dft", "energy_above_hull_meV_per_atom": 115, "magnetic_order": "none"}, "notes_on_the_results": {"notes": ["Without the coupling, neither edge is a threefold level that lies clear of the other bands, so no split-off energy is given."]}, "run_times": {"this_property": ["r²SCAN single point (40 atoms, 24 k-points): 10 s on 4 vCPUs (AMD EPYC).", "r²SCAN single point (40 atoms, 96 k-points): 12 s on 16 vCPUs (AMD EPYC).", "r²SCAN single point with band energies, 3 runs (40 atoms, 24 k-points): from 9 s (bands at 15 k-points) to 14 s (bands at 66 k-points) on 16 vCPUs, summing to 36 s.", "r²SCAN+SOC single point with band energies (40 atoms, 24 k-points, with a search for the band edges over many further k-points): 18 s on 16 vCPUs (AMD EPYC).", "Together these used 18 vCPU-minutes."]}}